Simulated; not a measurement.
{"formula": "NiCl2", "space_group": "R-3m", "property": "relaxed structure and ground state", "method": {"name": "rVV10", "program": "VASP 6.6.1", "in_general": "The crystal is relaxed with density functional theory in VASP, a plane-wave PAW code, using rVV10, a nonlocal van der Waals functional, with spin. DFT starts from a learned potential's guess (PET-MAD or PET-OMat) where that lies near the starting structure, and from the starting structure too where the guess goes far. A few collinear magnetic orders are tried wherever a moment survives, and the relaxation keeps the starting symmetry unless such an order lowers it. All this is at 0 K, for perfectly ordered crystals, without zero-point energy, spin–orbit coupling or a Hubbard U. VASP gives the energies, forces and stresses, and our own optimiser moves the atoms and the cell, with the stress corrected for the finite cutoff.", "caveats": ["This functional's exchange is a GGA's, which makes a magnetic insulator's gap far too narrow, or closes it. In our test rev-vdW-DF2 gave NiCl₂ 1.0 eV, where HSE06 gave 4.2."]}, "notes": ["This functional's exchange is a GGA's, which makes a magnetic insulator's gap far too narrow, or closes it. In our test rev-vdW-DF2 gave NiCl₂ 1.0 eV, where HSE06 gave 4.2."], "values": {"volume_Å3_per_atom": 19.95, "density_g_per_cm3": 3.59, "formation_energy_eV_per_atom": -0.845, "band_gap_eV": 1.25, "least_direct_gap_eV": 1.43, "magnetic_order": "antiferromagnetic", "net_spin_moment_μB_per_formula_unit": 0.0, "largest_atomic_spin_moment_μB": 1.48}, "structure": {"cell": {"a": 3.504, "c": 16.893}, "sites": [["Ni", "3a", 0, 0, 0], ["Cl", "6c", 0, 0, 0.2547]], "relaxed_in": "rVV10", "starting_structure": "a measured one from the Crystallography Open Database", "before_relaxation": {"space_group": "R-3m", "cell": {"a": 3.483, "c": 17.4}, "sites": [["Ni", "3a", 0, 0, 0], ["Cl", "6c", 0, 0, 0.2551]]}}, "measured": ["Measured at an unlisted temperature: a = 3.483 Å and c = 17.400 Å (Ferrari et al., Acta Crystallographica 16, 846, 1963; COD 2310380). The relaxed volume is 1.7% smaller. In the measured cell, the relaxed fractional coordinates put every atom within 0.01 Å of its measured place."], "notes_on_the_results": {"notes": ["Relaxed NiCl₂: space group R-3m, 3 atoms in the primitive cell, 19.95 Å³ per atom, 3.59 g/cm³", "Neighbours: Ni has 6 Cl at 2.42 Å [NiCl₆ octahedron]. Cl has 3 Ni at 2.42 Å. The shortest Ni–Ni distance is 3.50 Å.", "The strongest bonds, judged by their lengths, form layers, and the shortest contact between those is Cl–Cl at 3.60 Å.", "DFT ends in this structure both from the starting structure and from a learned potential's guess.", "Formation energy: −0.845 eV per atom, from ferromagnetic fcc Ni (space group Fm-3m) and Cl₂ molecules.", "Magnetism: antiferromagnetic, with no net moment. Spins are parallel out to 3.50 Å, and opposed in all of the Ni–Ni pairs at 5.98 Å and in none at 6.07 Å. The spins form alternating (001) layers, 5.6 Å apart. The moments within atomic spheres, whose radii are about 0.4 of each atom's shortest bond and so grow with it, are Ni ±1.48, Cl ±0.20 μB.", "This is the lowest state found from eight collinear starts. On the structure relaxed from parallel spins, rougher runs with fewer k-points give the states these energies in meV per Ni, by the share of Ni–Ni pairs that are opposed: this order (none at 3.50 Å, all at 6.02 Å and none at 6.07 Å), −6.0; parallel, 0; 1/3 at 3.50 Å, 5/6 at 6.02 Å and 2/3 at 6.07 Å, +1.1; 2/3 at 3.50 Å, 1/3 at 6.02 Å and 1/3 at 6.07 Å, +11.8. With each relaxed and with the full k-points, this state lies 6.6 meV per Ni below parallel spins. The list leaves out further states, from +13.9 up.", "Band gap (rVV10): 1.25 eV, indirect. The least direct gap is 1.43 eV. That is in the zone of the magnetic cell, which is twice as large as the crystal's primitive cell and folds its bands."]}, "run_times": {"this_calculation": ["VASP, rVV10 single point, 13 runs (light settings): from 12 s (3 atoms, 108 k-points) to 2.6 min (12 atoms, 64 k-points, spin-polarised) on 16 vCPUs, summing to 9.8 min.", "The learned potential PET-OMat, finite-difference Hessian to precondition DFT's relaxation, 6 runs: from 7 s to 14 s (both of those: 3 atoms) on 4 vCPUs (AMD EPYC), summing to 72 s.", "VASP, rVV10 relaxation, 6 runs (spin-polarised): from 59 s (3 atoms, 49 k-points, 3 steps) to 3.2 min (6 atoms, 196 k-points, 3 steps) on 16 vCPUs, summing to 13 min.", "VASP, rVV10 single point with band energies (6 atoms, 196 k-points, bands at 107 k-points, spin-polarised): 2.2 min on 16 vCPUs (Intel Xeon).", "Together these used 6.7 vCPU-hours."]}}